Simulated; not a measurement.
{"formula": "MgPd6Pt", "space_group": "P4/mmm", "property": "Bader charges", "method": {"name": "r²SCAN, with Bader's analysis of the density", "program": "our DFT code", "known_error": "In our tests on over 100 crystals, our DFT code's and VASP's mean charges of an element differed by 0.01 e in the median, and by about 0.3 e at most, in perchlorates, where our DFT code's match a calculation with all the electrons."}, "notes": ["A Bader charge is not an oxidation state: in a salt it's usually smaller, and in an alloy it also counts how the atoms share the space.", "Our own script averages the atoms' charges, and gives any maximum of the density on a bond between two like atoms of a non-metal or metalloid to those atoms.", "Electrons between the atoms, as in an electride, count as an atom's unless the density has a maximum there.", "The values leave out spin–orbit coupling."], "caution": "The crystal's structure or ground state is in some doubt; see the notes after the results.", "structure": {"cell": {"a": 5.494, "c": 3.997}, "sites": [["Mg", "1a", 0, 0, 0], ["Pd", "2f", 0, 0.5, 0], ["Pd", "4k", 0.2505, 0.2505, 0.5], ["Pt", "1c", 0.5, 0.5, 0]], "relaxed_in": "r²SCAN", "starting_structure": "a calculated one from the Alexandria database"}, "values": {"mean_charges_e": {"Mg": 1.62, "Pd": -0.23, "Pt": -0.24}, "mean_basin_volumes_Å3": {"Mg": 5.3, "Pd": 16.4, "Pt": 17.0}}, "ground_state": {"method": "r²SCAN", "program": "our DFT code", "energy_above_hull_meV_per_atom": 41, "magnetic_order": "ferromagnetic", "kind_of_order_is_decided_in_this_method": false}, "notes_on_the_results": {"notes": ["The remaining notes are on the crystal's structure and ground state.", "The crystal lies 41 meV per atom above another structure of this formula, one built by analogy with a form of LiPd₆Pt, in space group Fm-3m.", "The magnetic order is undecided, since the lowest states are too close to rank with confidence. DFT often gives a metal weak moments that the real one lacks, so this one's may not be real.", "The moments vanish in a run with spin–orbit coupling, so the magnetic order that is given may exist only without it."]}, "run_times": {"this_property": ["Our DFT code, r²SCAN single point with Bader charges (8 atoms, 784 k-points, spin-polarised): 80 s on 4 vCPUs (Intel Xeon)."]}}